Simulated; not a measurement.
{"formula": "ScPt6Al", "space_group": "P4/mmm", "property": "orbital make-up of the electronic states", "method": {"name": "r²SCAN, with Löwdin's projections of the states", "program": "our DFT code", "known_error": "In our tests on 61 crystals, our DFT code and VASP agreed within 0.05 eV on a centre and 1 point on a share nine times in ten, but another choice of orbitals often changes a share by 10 to 60% of itself, and typically moves a centre by 0.1 eV, or by 0.3 for an early metal's d and 0.7 for a metal's p."}, "notes": ["Our DFT code projects the states on free atoms' orbitals, made orthogonal by Löwdin's method, and our own script averages over energy, so counts and shares are approximate.", "A shell's centre is the mean energy of the middle 80% of its filled states, over all its element's atoms, and its marks are the means around their 10% and 90% points. Its count includes its share of the bonds, so a formally empty shell has one too.", "Energies are from the Fermi level, and states are counted down to −12 eV, or −17 for Sc 3d and Al 3p. A shell may have gaps between its marks, so its centre is a mean and needn't be a level. Weight in a distant band can pull a mark far out, and the centre too.", "Densities of states are of both spins, and are converged to about 5%, except beside narrow peaks and in dips. Those at the Fermi level are averaged over about 0.1 eV, so beside a steep edge they take in its tail.", "The rest of the states lies in shells that aren't named, such as most elements' outer s, or in no orbital, as between the atoms. Most metals' empty p shells aren't projected on, so their neighbours' counts and shares take in part of that weight.", "The d shell of Sc is wide enough to take in part of the neighbours' states, so its weight in the filled states and at the Fermi level can be too high.", "These states are calculated without spin–orbit coupling, which would split Pt 5d."], "values": {"filled_shells": {"Sc 3d": {"electrons_per_atom": 1.9, "centre_eV": -3.12, "lower_mark_eV": -6.0, "upper_mark_eV": -0.8}, "Pt 5d": {"electrons_per_atom": 9.0, "centre_eV": -3.52, "lower_mark_eV": -5.9, "upper_mark_eV": -1.2}, "Al 3p": {"electrons_per_atom": 2.1, "centre_eV": -5.06, "lower_mark_eV": -7.8, "upper_mark_eV": -1.4}}, "states_at_the_fermi_level_per_eV_per_atom": 0.65, "mean_states_per_eV_per_atom_in_ranges_from_the_fermi_level": {"−1.5 to 0 eV": 0.75, "−0.3 to 0 eV": 0.66, "0 to 0.3 eV": 0.51, "0 to 1.5 eV": 0.23}, "shares_at_the_fermi_level_percent": {"Pt 5d": 88, "Sc 3d": 2, "Al 3p": 2, "the rest": 8}, "states_at_the_fermi_level_per_eV_per_atom_of_its_element": {"Sc 3d": 0.12, "Pt 5d": 0.76, "Al 3p": 0.086}}, "structure": {"cell": {"a": 3.946, "c": 7.829}, "sites": [["Sc", "1a", 0, 0, 0], ["Pt", "1c", 0.5, 0.5, 0], ["Pt", "1d", 0.5, 0.5, 0.5], ["Pt", "4i", 0, 0.5, 0.2569], ["Al", "1b", 0, 0, 0.5]], "relaxed_in": "r²SCAN", "starting_structure": "a calculated one from the Alexandria database"}, "ground_state": {"method": "r²SCAN", "program": "our DFT code", "energy_above_hull_meV_per_atom": 3, "magnetic_order": "none"}, "notes_on_the_results": {"notes": ["Within 1.5 eV of the Fermi level the density of states, per eV and atom and averaged over about 0.1 eV, is highest (1.00) at the lower end of that range. Within 1.5 eV of the Fermi level it is lowest (0.079) at +0.80 eV."]}, "run_times": {"this_property": ["Our DFT code, r²SCAN single point with density of states (8 atoms, 405 k-points, 2,601-point k-mesh for the density of states): 14 s on 16 vCPUs (AMD EPYC)."]}}